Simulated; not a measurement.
{"formula": "HfTiZn2In", "space_group": "Amm2", "property": "optical response and colour of a metal", "method": {"name": "r²SCAN", "program": "dft", "known_error": "In our tests on 21 metals, its reflectance near 633 nm missed the measured one by 4 percentage points in the median, but by 19 to 28 in copper, TiN and AuAl₂, and in an earlier test by 38 in VN."}, "notes": ["The spectrum is that of independent particles, without local fields or spin–orbit coupling. The free electrons' damping isn't calculated, but taken as 0.1 eV. The transitions between bands are smeared by 0.1 eV, and their lifetimes, which would smooth peaks and dips, are left out.", "A reflectance is a flat surface's at normal incidence, and the colour is that of its mirror reflection in daylight. They and ε are means over polarisations. The film is free-standing and has that mean ε, and the sunlight is AM1.5G. The sphere is far smaller than the wavelength, and a value for a range is a mean over photon energy.", "The lowest plasmon is taken as the first energy at which ε₁ rises through zero with an ε₂ under 2, or under 5 if that zero is sharp. The strongest peak of energy loss can lie far higher. Over 8 eV ε₁ often grazes zero, so the plasmon can be many eV wide, and another zero could have counted. Its energy hasn't been tested against measurement."], "structure": {"cell": {"a": 3.079, "b": 4.237, "c": 13.39}, "sites": [["Hf", "2a", 0, 0, 0], ["Ti", "2a", 0, 0, 0.2414], ["Zn", "2b", 0.5, 0, 0.4143], ["Zn", "2b", 0.5, 0, 0.8206], ["In", "2b", 0.5, 0, 0.6233]], "relaxed_in": "r²SCAN", "starting_structure": "a calculated one from the Open Quantum Materials Database"}, "values": {"unscreened_plasma_energy_of_free_electrons_eV": 3.31, "least_unscreened_plasma_energy_over_polarisations_eV": 2.84, "polarisation_of_plasmon_and_onset": "along a", "lowest_plasmon_eV": 14.85, "interband_onset_eV": null, "reflectance_percent": {"450 nm": 48, "550 nm": 52, "633 nm": 54, "650 nm": 54}, "permittivity_at_633_nm": {"ε1": 0.92, "ε2": 21}, "interband_ε2": {"0.5 eV": 36, "0.75 eV": 38, "1 eV": 33, "1.25 eV": 28, "1.5 eV": 24, "2 eV": 20, "3 eV": 12, "5 eV": 11}, "colour_CIELAB": {"L*": 77, "a*": 1, "b*": 4, "C*": 4}, "sunlight_absorbed_by_an_opaque_piece_percent": 46, "daylight_through_a_10_nm_film_percent": 25, "width_of_hyperbolic_range_eV": 0.0, "absorption_of_a_small_sphere_in_water_um2_per_um3": {"400 to 700 nm": 16, "700 to 1350 nm": 5.0}, "mean_interband_ε2_from_800_to_2500_nm": 31}, "ground_state": {"method": "r²SCAN", "program": "dft", "energy_above_hull_meV_per_atom": 33, "magnetic_order": "none"}, "notes_on_the_results": {"notes": ["The free electrons' plasma energy is 3.31 eV (3.9 along a, 3.1 along b and 2.8 along c). The plasmon is given for light polarised along a, where the crystal conducts best. That polarisation's ε₁ first rises through zero at 0.96 eV, but with an ε₂ of 32 that is too damped to count as a plasmon. The lowest zero that is sharp, or has little loss, is the plasmon at 14.85 eV.", "For light polarised along a, the ε₂ of the transitions between bands is already over 1 at 0.3 eV, the lowest energy that is looked at, so no onset is given. A clear window, in which it stays under 1 just above the plasmon, is looked for only where the plasmon lies under 5 eV.", "At 633 nm, by axis, ε is −3.0 + 22i along a, 3.0 + 19i along b and 2.8 + 21i along c. Depending on the polarisation, it reflects 58% along a, 50% along b and 53% along c, a contrast of 8 points.", "The absorption of a small sphere of it in water has no strong, clear peak between 0.5 and 5 eV, but rises to 43 μm² per μm³ by 5 eV. The sphere's plasmon needs ε₁ near −3.5 and a small ε₂.", "From 1.75 eV to 3.27 eV, ε₁ is negative for one polarisation and positive for another, and that is the widest of several such stretches. But to count as hyperbolic it has to be larger in size than ε₂ in both, and no such range is 0.05 eV wide. Within that stretch it comes nearest at 2.44 eV, where ε is −2.5 + 14i along a, 2.5 + 15i along b and 1.7 + 18i along c."]}, "run_times": {"this_property": ["r²SCAN single point with independent-particle optics (5 atoms, 640 k-points, 160-point k-mesh for the optics, 75 bands, k·p interpolation between the k-points): 60 s on 4 vCPUs (Intel Xeon)."]}}